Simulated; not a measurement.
{"formula": "HfTa2Te6", "space_group": "C2/m", "property": "relaxed structure and formation energy", "method": {"name": "r²SCAN+rVV10", "program": "dft", "known_error": "On layered crystals in our tests, it missed measured formation enthalpies by 0.08 eV per atom and volumes by 1.9% on average. Its competing phases and elements may have used any of our builds. Put on one zero, their energies agreed within 0.13 meV per atom in nine of ten, but about one magnetic run in fifty ended in another state."}, "notes": ["The values with spin–orbit coupling rest on a further run, with no atom moved and the spins started along c. All the others leave it out.", "The hull is built from a list of measured and predicted phases of these elements, in the same method. Most of those were relaxed by a learned potential and then loosely by DFT, which in a few left the potential's cell as it was.", "In our tests the cohesive energies of 22 transition metals missed by 0.4 eV per atom on average, and a compound carries its elements' errors in proportion.", "The states at the Fermi level are averaged over about 0.1 eV.", "A label such as Te1 counts that element's sites, in the structure's order.", "The formation energy is relative to hcp Hf, bcc Ta and trigonal Te.", "Our list of phases has no other structure of this formula, so none was compared."], "caution": "Some of these results are doubtful; see the notes after them.", "structure": {"cell": {"a": 15.099, "b": 3.779, "c": 9.52, "beta": 110.58}, "sites": [["Hf", "2a", 0, 0, 0], ["Ta", "4i", 0.3232, 0, 0.6475], ["Te", "4i", 0.031, 0, 0.3146], ["Te", "4i", 0.3132, 0, 0.3535], ["Te", "4i", 0.3533, 0, 0.9644]], "relaxed_in": "r²SCAN+rVV10", "before_relaxation": {"source": "a calculated one from the Alexandria database", "space_group": "C2/m", "cell": {"a": 15.302, "b": 3.712, "c": 9.739, "beta": 110.93}, "sites": [["Hf", "2a", 0, 0, 0], ["Ta", "4i", 0.3556, 0, 0.7022], ["Te", "4i", 0.0116, 0, 0.3078], ["Te", "4i", 0.2961, 0, 0.3819], ["Te", "4i", 0.3505, 0, 0.9778]]}}, "values": {"formation_energy_eV_per_atom": -0.571, "energy_above_hull_meV_per_atom": 41, "cohesive_energy_eV_per_atom": 4.84, "band_gap_eV": 0.0, "states_at_fermi_level_per_eV_per_atom": 0.51, "unenhanced_sommerfeld_coefficient_mJ_per_K2_per_mol_of_atoms": 1.21, "density_g_per_cm3": 8.53, "volume_Å3_per_atom": 28.25, "magnetic_order": "ferromagnetic", "kind_of_order_is_decided_in_this_method": false, "net_moment_μB_per_formula_unit": 0.64, "formation_energy_with_spin_orbit_eV_per_atom": -0.568, "band_gap_with_spin_orbit_eV": 0.0, "dimensions_of_bonding": 2, "is_polar": false, "nearest_neighbours_Å": {"Ta–Te": 2.75, "Hf–Te": 2.84}, "neighbours": {"Hf": "6 Te (4 at 2.84 and 2 at 2.86 Å) and 2 Hf at 3.78 Å [HfTe₆ octahedron, angles 83 to 97°]", "Ta": "6 Te at 2.75 to 2.89 Å and 2 Ta at 3.46 Å [TaTe₆ octahedron, angles 81 to 103°]", "Te1": "2 Ta at 2.83 Å and 1 Hf at 2.86 Å", "Te2": "3 Ta (1 at 2.75 and 2 at 2.79 Å)", "Te3": "2 Hf at 2.84 Å and 1 Ta at 2.89 Å"}, "shortest_distances_of_other_pairs_Å": {"Hf–Ta": 3.96}, "lowest_mixture_of_other_formulas": [{"formula": "TaTe2", "space_group": "C2/m", "share_of_atoms": 0.667, "formation_energy_eV_per_atom": -0.428, "structure_is_from": "the Materials Project"}, {"formula": "HfTe2", "space_group": "P-3m1", "share_of_atoms": 0.333, "formation_energy_eV_per_atom": -0.981, "structure_is_from": "the Materials Project"}], "energy_above_that_mixture_meV_per_atom": 41}, "notes_on_the_results": {"notes": ["DFT reaches this structure both by itself and after a learned potential has taken the relaxation's first steps. No distortion of lower symmetry was looked for, except any that an order of spins or orbitals brings, so the crystal may be unstable against one.", "The crystal's relaxation moved far from the starting structure.", "Through its 6 Te, Hf shares edges with 2 Hf and 4 Ta. Through its 6 Te, Ta shares edges with 2 Hf and 4 Ta.", "The strongest bonds, judged by their lengths, form layers, and the shortest contact between those is Te–Te at 3.90 Å.", "The magnetic order is undecided, since the lowest states are too close to rank with confidence. DFT often gives a metal weak moments that the real one lacks, so this one's may not be real.", "Its states at the Fermi level have no value with spin–orbit coupling, since the ground state and the further runs with it and without it don't all have the same net moment, which may or may not be the coupling's doing."]}, "run_times": {"relaxation_and_ground_state": ["The learned potential PET-MAD, first guess at the structure, which DFT may not use (9 atoms): 18 s on 4 vCPUs (AMD EPYC).", "r²SCAN+rVV10 single point, 8 runs (9 atoms): from 11 s (144 k-points, light settings) to 36 s (36 k-points, spin-polarised) on 4 vCPUs (Intel Xeon), summing to 2.3 min.", "r²SCAN+rVV10 single point, 31 runs (spin-polarised, light settings): from 8 s (9 atoms, 120 k-points) to 73 s (18 atoms, 80 k-points) on 16 vCPUs (Intel Xeon), summing to 18 min.", "r²SCAN+rVV10 relaxation, 13 runs: from 9 s (9 atoms, 60 k-points, 5 steps) to 4.1 min (18 atoms, 90 k-points, spin-polarised, 12 steps) on 16 vCPUs (Intel Xeon), summing to 19 min.", "r²SCAN+rVV10 relaxation (18 atoms, 192 k-points, spin-polarised, 5 steps): 27 min on 32 vCPUs (Intel Xeon).", "r²SCAN+rVV10 single point (18 atoms, 192 k-points, spin-polarised): 7.8 min on 32 vCPUs (Intel Xeon).", "r²SCAN+rVV10 single point with band energies (9 atoms, 441 k-points, bands at 268 k-points, spin-polarised): 63 s on 16 vCPUs (Intel Xeon).", "r²SCAN+rVV10 single point with density of states (9 atoms, 81 k-points, 648-point k-mesh for the density of states, spin-polarised): 13 s on 16 vCPUs (Intel Xeon).", "r²SCAN+rVV10+SOC single point with density of states (9 atoms, 81 k-points, 648-point k-mesh for the density of states): 60 s on 16 vCPUs (Intel Xeon).", "Together these used 29 vCPU-hours."]}}